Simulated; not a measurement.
{"formula": "Li2CuInF8", "space_group": "Cmmm", "property": "band gap", "method": {"name": "HSE06, without phonons or spin–orbit coupling", "program": "dft", "known_error": "In our tests on 44 magnetic insulators of 3d metals, HSE06 missed the measured gap, mostly an edge of absorption, by 0.7 eV on average, and was usually too wide."}, "notes": ["Whether the gap is direct is judged in the zone of the magnetic cell, which is twice as large as the crystal's primitive cell and folds its bands.", "Excitations within a partly filled d shell can absorb light far below this gap.", "HSE06 with spin–orbit coupling isn't set up here for magnets.", "Spin–orbit coupling, which is left out, may change this gap.", "The remaining notes are on the crystal's structure and ground state.", "r²SCAN can choose the wrong magnetic order, or give one to a crystal that really has none."], "structure": {"cell": {"a": 6.475, "b": 6.635, "c": 6.235}, "sites": [["Li", "4k", 0, 0, 0.2363], ["Cu", "2b", 0.5, 0, 0], ["In", "2c", 0.5, 0, 0.5], ["F", "4g", 0.2117, 0, 0], ["F", "4h", 0.1896, 0, 0.5], ["F", "8n", 0, 0.3067, 0.228]], "relaxed_in": "r²SCAN", "starting_structure": "a calculated one from the Alexandria database"}, "values": {"band_gap_eV": 3.59, "gap_type": "indirect, but nearly direct", "least_direct_gap_eV": 3.62, "band_gap_with_spin_orbit_eV": null}, "ground_state": {"method": "r²SCAN", "program": "dft", "energy_above_hull_meV_per_atom": 30, "band_gap_eV": 1.65, "magnetic_order": "antiferromagnetic"}, "run_times": {"this_property": ["HSE06 single point with band energies (24 atoms, 30 k-points, bands at 9 k-points, spin-polarised): 69 s on 16 vCPUs (Intel Xeon)."]}}